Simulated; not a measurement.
{"formula": "LaZn3P3", "space_group": "P6_3/mmc", "property": "band gap", "method": {"name": "HSE06, without phonons or spin–orbit coupling, but for the values that name the coupling", "program": "dft"}, "caution": "The crystal's structure or ground state is in some doubt; see the notes after the results.", "values": {"band_gap_eV": 0.64, "gap_type": "indirect", "valence_top_at": "Γ", "conduction_bottom_at": "M", "least_direct_gap_eV": 1.76, "least_direct_gap_at": "M", "band_gap_with_spin_orbit_eV": 0.63}, "measured": ["Measured: band gap 0.4 eV (hexagonal ScAl3C3-type, powder, UV-Vis diffuse reflectance)."], "structure": {"cell": {"a": 4.048, "c": 20.195}, "sites": [["La", "2a", 0, 0, 0], ["Zn", "2c", "1/3", "2/3", 0.25], ["Zn", "4f", "1/3", "2/3", 0.6314], ["P", "2d", "1/3", "2/3", 0.75], ["P", "4f", "1/3", "2/3", 0.09]], "relaxed_in": "r²SCAN", "starting_structure": "a calculated one from the Materials Project"}, "ground_state": {"method": "r²SCAN", "program": "dft", "energy_above_hull_meV_per_atom": 7, "band_gap_eV": 0.37, "magnetic_order": "none"}, "notes_on_the_results": {"notes": ["The gap with spin–orbit coupling is HSE06's, less the 0.01 eV that the coupling takes from the gap in r²SCAN on this structure.", "The remaining notes are on the crystal's structure and ground state.", "The crystal lies 7 meV per atom above another structure of this formula, one built by analogy with a form of LaZn₃As₃, in space group Pnma."], "on_the_method": {"known_error": "In our tests on 27 semiconductors to which it gave under 1 eV, HSE06 missed the measured gap by 0.2 eV on average."}}, "run_times": {"this_property": ["HSE06 single point with band energies (14 atoms, 98 k-points, bands at 2 k-points): 69 s on 16 vCPUs (AMD EPYC).", "r²SCAN+SOC single point with band energies (14 atoms, 98 k-points, with a search for the band edges over many further k-points): 16 s on 16 vCPUs (AMD EPYC).", "Together these used 23 vCPU-minutes.", "Of these, the runs added for a study of the band edges with spin–orbit coupling (methods run: r²SCAN+SOC) used 4.3 vCPU-minutes.", "A calculation may also rest on runs that weren't added for it."]}}